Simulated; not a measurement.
{"property": "migration barrier of a dopant or an impurity", "host": "Y2O3", "host_structure": "bixbyite", "guest": "Pt", "defect": "interstitial Pt", "charge": 0, "unpaired_electrons": 0, "choice_of_charge": "A rough first look in r²SCAN tried the charges +2, +1 and 0. This one was taken as the lowest of those over part of the gap. It needn't be the stable one at a given Fermi level.", "definition": "The highest point of the lowest path that was found on which the guest can travel without end in at least one direction, counted from the defect's lowest form (a form is a relaxed local minimum), at a fixed charge and spin. As for diffusion in equilibrium, the path needn't pass through that form, though a guest that starts there has to get out of it first. The guest may take a host atom's site while that atom stays beside it (within 3.3 Å for the lowest form, unless the path has a lower one, and about 4.7 Å on the way, or 0.3 Å more in the larger cell). It leaves out the energy to form the defect, and any trapping at others.", "method": "Plane-wave PAW DFT in our DFT code, on the host's r²SCAN lattice, with the supercell fixed and all atoms free. Forms were relaxed from many starts and joined by climbing-image elastic bands, in r²SCAN at 420 eV, in 80 sites with one mean-value k-point. The search then went on from its low forms and hops in 320 sites with the Γ point. In all it took 177 relaxations and 88 bands in r²SCAN. r²SCAN's barrier is from single points on the deciding structures, at 520 eV with one mean-value k-point. HSE06's adds to each of those the change from r²SCAN to HSE06 in the 80-site cell, where both relaxed the forms and the bands. HSE06 had no search of its own. The barrier has no spin polarisation. Single points at 420 eV, with the searches' k-points, then tested the lowest form and the highest saddle against r²SCAN's triplet and, if that lay under 2.5 eV above, against a start with opposite spins. Warnings about magnetism can come from those. There is no zero-point, thermal, spin–orbit or added dispersion term.", "known_errors": "Against measured barriers of interstitials, r²SCAN missed 13 in covalent semiconductors, mostly silicon, by 0.11 eV on average (at worst 0.75 too low); 5 of H, Li and He in TiO₂, SnO₂ and In₂O₃ by 0.42 eV on average (at worst 1.15 too low); and 10 loosely measured ones, most in nitrides, by 0.43 eV on average (at worst 1.15 too low). HSE06 did about as well. None was of a halogen or in HfO₂, ZrO₂ or Al₂O₃, and a measured barrier can include trapping or be along a harder direction. The search can miss a lower form or path. A second one, with other random starts and twice the effort, moved 3 of 97 barriers by over 0.1 eV. VASP, on the same structures, came within 0.02 eV of 18 r²SCAN barriers of closed-shell defects in hosts with a gap, on average, and 0.11 at worst.", "migration_barrier_eV": {"r2SCAN": 1.49, "HSE06": 1.62}, "r2SCAN_barrier_is_for_travel": "in all three dimensions", "directions": {"about": "These are r²SCAN's as relaxed, and those by extent count from form A. Directions and planes are in the conventional cell, and stand for their equivalents, which together may span more dimensions than one path does. All but the lowest had a lighter search, and so are upper bounds.", "r2SCAN_barriers_by_extent_of_travel_eV": {"in all three dimensions": 1.49}}, "path": {"about": "Structures and energies here are r²SCAN's as relaxed, before the final single points, and energies count from form A. A letter stands for all of a form's copies by symmetry, and a hop may be taken either way. Up to five of the lowest forms are listed, with those on the path. Other atoms than those named may lie well off their sites.", "forms": {"A": {"r2SCAN_energy_eV": 0.0, "is": "Pt between the sites. Nearest to the guest are 2 O at 1.96 Å."}, "B": {"r2SCAN_energy_eV": 0.3, "is": "Pt between the sites. Nearest to the guest are 2 O at 2.01 to 2.08 Å."}, "C": {"r2SCAN_energy_eV": 0.44, "is": "Pt between the sites. Nearest to the guest are 2 O at 1.99 to 2.10 Å."}, "D": {"r2SCAN_energy_eV": 0.86, "is": "Pt between the sites. Nearest to the guest are 2 O at 2.02 to 2.09 Å and 1 Y at 2.47 Å."}, "E": {"r2SCAN_energy_eV": 1.18, "is": "Pt between the sites. Nearest to the guest are 3 O at 2.20 to 2.23 Å and 3 Y at 2.60 to 2.62 Å."}}, "hops": [{"hop": 1, "between": ["A", "B"], "largest_moves": "Pt by 1.1 Å", "r2SCAN_energies_along_it_eV": [0.0, 0.28, 0.96, 0.48, 0.3]}, {"hop": 2, "between": ["B", "B"], "largest_moves": "Pt by 1.9 Å", "r2SCAN_energies_along_it_eV": [0.3, 0.37, 0.71, 1.49, 0.59, 0.3], "is_the_highest": true, "its_moments_or_occupations_change_on_the_way": true}], "a_sequence_of_hops_that_repeats": [1, 2, 1], "at_the_highest_saddle": "Nearest to the guest are 1 O at 2.04 Å, 2 O at 2.46 to 2.47 Å and 1 Y at 2.48 Å."}, "r2SCAN_as_relaxed_by_sites_in_the_supercell_eV": {"80": 1.49, "320": 1.49, "80, for the larger cell's form and saddle": 1.49}, "structures": {"about": "The cells are the host's r²SCAN ones. The atoms are those within 4.5 Å of the guest, in Å from it, as r²SCAN relaxed them. The saddle needn't lie beside the lowest form.", "space_group": "Ia-3 (206)", "conventional_cell_ang": [[10.609, 0.0, 0.0], [0.0, 10.609, 0.0], [0.0, 0.0, 10.609]], "supercell_ang": [[-10.609, 10.609, 10.609], [10.609, -10.609, 10.609], [10.609, 10.609, -10.609]], "lowest_form": ["Pt 0.00 0.00 0.00", "O -1.31 -0.30 1.43", "O 1.31 -0.31 -1.43", "Y 0.01 -2.53 -0.01", "O -1.55 2.06 -1.32", "O 1.55 2.06 1.31", "Y -0.02 1.02 2.74", "Y 0.02 1.02 -2.74", "Y -2.74 1.02 0.33", "Y 2.75 1.01 -0.34", "Y 0.00 3.26 0.00", "O -1.39 2.51 1.62", "O 1.40 2.51 -1.62", "O 1.41 -2.99 1.66", "O -1.40 -2.99 -1.67", "O -1.53 -3.38 1.31", "O 1.54 -3.39 -1.32", "O 1.36 -0.53 3.70", "O -1.36 -0.53 -3.71", "Y -2.36 -1.71 2.72", "Y 2.37 -1.71 -2.73", "O -3.84 -0.10 -1.27", "O 3.84 -0.10 1.26", "Y -2.97 -1.69 -2.63", "Y 2.97 -1.69 2.63", "O -4.00 -0.56 1.63", "O 4.00 -0.56 -1.64", "O -1.50 -0.11 4.11", "O 1.51 -0.11 -4.12"], "highest_saddle": ["Pt 0.00 0.00 0.00", "O -0.58 0.84 1.77", "O -0.28 -2.24 -0.97", "O 2.18 0.01 -1.15", "Y 1.59 -1.78 0.69", "Y -2.18 1.56 0.37", "O -0.44 2.69 -0.67", "Y 1.01 1.74 -2.23", "O -2.88 -0.16 -1.04", "O 2.62 -0.21 1.86", "Y -1.57 -1.18 -2.57", "Y -1.60 -1.11 2.64", "O 0.03 -2.62 1.98", "O 0.01 0.16 -3.46", "Y 1.11 1.15 3.11", "Y 3.32 1.38 0.38", "O -3.32 0.19 1.85", "O 2.12 2.71 1.89", "O 2.62 -2.93 -0.81", "O 2.50 2.99 -0.99", "Y -1.24 -3.83 0.40", "O -2.86 -2.66 1.41", "Y 1.02 4.06 0.40", "O -0.41 -0.19 4.33", "Y 1.07 -3.54 -2.33", "Y 3.78 -1.28 -1.99", "Y -4.29 -1.20 0.37", "O -3.32 2.78 -1.15"]}, "warnings_in_any_run_including_those_set_aside": {"cutoff_below_recommended": "The cutoff of 420 eV is below the recommended 500 eV.", "changed_orbitals": "An atom's p, d or f electrons moved to other orbitals or atoms between two SCF runs.", "neb_electronic_states": "The barrier may be based on energies from two different electronic states.", "neb_end_point": "The last end point is at least 0.143 eV higher than another geometry on the same side of the energy maximum, so the barrier from this end point is underestimated.", "lost_moment": "An atom or the cell lost its initial magnetic moment."}, "run_times": ["a first look at one charge, with several r²SCAN relaxations side by side, in our DFT code (81 atoms): 309 s on 16 vCPUs (AMD EPYC).", "a stretch of the search, which is many r²SCAN relaxations and elastic bands, in our DFT code, 3 runs (81 to 321 atoms): 1,869 to 6,402 s each on 16 vCPUs (AMD EPYC).", "r²SCAN single point, in our DFT code, 2 runs (81 atoms): 14 to 50 s each on 16 vCPUs (AMD EPYC).", "r²SCAN single point, at the higher cutoff and on the finer mesh, in our DFT code, 2 runs (321 atoms): 164 to 190 s each on 16 vCPUs (AMD EPYC).", "relaxations in r²SCAN and then in HSE06, in our DFT code (81 atoms): 89 s on 16 vCPUs (AMD EPYC).", "elastic bands in r²SCAN and then in HSE06, with their ends' relaxations, in our DFT code (81 atoms): 383 s on 16 vCPUs (AMD EPYC).", "HSE06 single point, in our DFT code (81 atoms): 64 s on 16 vCPUs (Intel Xeon).", "r²SCAN single points that test a closed shell against spin-polarised states, in our DFT code (321 atoms): 741 s on 16 vCPUs (AMD EPYC).", "r²SCAN and HSE06 single points that test a closed shell against spin-polarised states, in our DFT code, 2 runs (81 atoms): 264 to 267 s each on 16 vCPUs (AMD EPYC)."]}